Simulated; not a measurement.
{"formula": "MoFeSi", "space_group": "Pnma", "property": "orbital make-up of the electronic states", "method": {"name": "r²SCAN, with Löwdin's projections of the states", "program": "our DFT code", "known_error": "In our tests on 61 crystals, our DFT code and VASP agreed within 0.05 eV on a centre and 1 point on a share nine times in ten, but another choice of orbitals often changes a share by 10 to 60% of itself, and typically moves a centre by 0.1 eV, or by 0.3 for an early metal's d and 0.7 for a metal's p."}, "notes": ["Our DFT code projects the states on free atoms' orbitals, made orthogonal by Löwdin's method, and our own script averages over energy, so counts and shares are approximate.", "A shell's centre is the mean energy of the middle 80% of its filled states, over all its element's atoms, and its marks are the means around their 10% and 90% points. Its count includes its share of the bonds, so a formally empty shell has one too.", "Energies are from the Fermi level, and states are counted down to −12 eV, or −17 for Mo 4d and Si 3p. A shell may have gaps between its marks, so its centre is a mean and needn't be a level. Weight in a distant band can pull a mark far out, and the centre too.", "Densities of states are of both spins, and are converged to about 5%, except beside narrow peaks and in dips. Those at the Fermi level are averaged over about 0.1 eV, so beside a steep edge they take in its tail.", "The rest of the states lies in shells that aren't named, such as most elements' outer s, or in no orbital, as between the atoms. Most metals' empty p shells aren't projected on, so their neighbours' counts and shares take in part of that weight.", "The remaining notes are on the crystal's structure and ground state.", "r²SCAN puts the magnetic metals Cr, Fe and Co too low in energy beside many of their compounds, so one that has been made can seem unstable, most of all where that element is among its competing phases.", "r²SCAN can give a metal moments that are too large, or that the real one lacks, and can choose the wrong order."], "caution": "The crystal's structure or ground state is in some doubt; see the notes after the results.", "structure": {"cell": {"a": 6.227, "b": 3.366, "c": 7.47}, "sites": [["Mo", "4c", 0.0377, 0.25, 0.1671], ["Fe", "4c", 0.1352, 0.25, 0.5597], ["Si", "4c", 0.2593, 0.25, 0.8646]], "relaxed_in": "r²SCAN", "starting_structure": "a calculated one from the Open Quantum Materials Database"}, "values": {"filled_shells": {"Mo 4d": {"electrons_per_atom": 5.5, "centre_eV": -3.01, "lower_mark_eV": -6.4, "upper_mark_eV": -0.7}, "Fe 3d": {"electrons_per_atom": 6.8, "centre_eV": -3.02, "lower_mark_eV": -5.1, "upper_mark_eV": -0.9}, "Si 3p": {"electrons_per_atom": 2.9, "centre_eV": -4.52, "lower_mark_eV": -6.6, "upper_mark_eV": -2.1}}, "states_at_the_fermi_level_per_eV_per_atom": 0.52, "mean_states_per_eV_per_atom_in_ranges_from_the_fermi_level": {"−1.5 to 0 eV": 0.58, "−0.3 to 0 eV": 0.58, "0 to 0.3 eV": 0.65, "0 to 1.5 eV": 0.92}, "shares_at_the_fermi_level_percent": {"Mo 4d": 48, "Fe 3d": 41, "Si 3p": 6, "the rest": 4}, "states_at_the_fermi_level_per_eV_per_atom_of_its_element": {"Mo 4d": 0.75, "Fe 3d": 0.64, "Si 3p": 0.09}}, "ground_state": {"method": "r²SCAN", "program": "our DFT code", "energy_above_hull_meV_per_atom": 31, "magnetic_order": "antiferromagnetic"}, "notes_on_the_results": {"notes": ["Within 1.5 eV of the Fermi level the density of states, per eV and atom and averaged over about 0.1 eV, is highest (1.23) at +1.45 eV. Within 1.5 eV of the Fermi level it is lowest (0.49) at −0.05 eV.", "The remaining notes are on the crystal's structure and ground state.", "The crystal lies 31 meV per atom above another structure of this formula, one from our own calculations in space group Cmcm.", "In its magnetic order, a distortion shifts atoms by up to 0.02 Å, which is averaged out in the structure that is given."]}, "run_times": {"this_property": ["Our DFT code, r²SCAN single point with density of states (24 atoms, 165 k-points, 1,080-point k-mesh for the density of states, spin-polarised): 3.5 min on 16 vCPUs (AMD EPYC)."]}}